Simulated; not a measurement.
{"material": "In on diamond(110)", "family": "contacts to diamond", "design": {"semiconductor": "diamond", "face": "(110)", "contact": "In", "termination": null}, "name": "In on diamond(110)", "semiconductor": "diamond", "semiconductor_face": "(110)", "contact": "In", "contact_structure": "body-centred tetragonal", "contact_space_group": "I4/mmm", "spin": "none, so any magnetic order is left out", "terminating_element": null, "segregated_element": null, "method": "Periodic cells of alternating semiconductor and contact, each with two interfaces and its own orientation of the contact, which takes the strain. The learned potential PET-MAD chose each cell's endings and arrangement. Our DFT code then relaxed all but the semiconductor's middle in r²SCAN (PAW, 480 eV). A barrier joins r²SCAN's Fermi level to the bulk's HSE06 band edges through the electrostatic potential in that middle, with spin–orbit coupling in the valence edge. It and the interface energy are means of the cell's two interfaces. The interface energy is against the bulk semiconductor and the strained contact, whose strain energy is the learned potential's, at the chemical potentials given, which are in the middle of any range that is left free, and against the pure element for any added atoms. That with no reservoir has each cell at the potentials that favour it least, of those that the two crystals allow. A relaxation has settled once its forces are under 0.12 eV/Å and the next step promises under 0.03 eV, or once they are under 0.35 eV/Å and two steps have gained under 0.03 eV.", "check_against_measurements": {"summary": "This method failed its comparison with measurements on such contacts. Against published hole barriers of 38 contacts on bare or terminated diamond, it was 0.62 eV off (root mean square), and 0.31 eV too high on average. The difference between two contacts or terminations was 0.66 eV off, which ties with the 0.67 eV of predicting none. Compounds and interface energies are unchecked. That comparison came before terminated faces were made to keep their order, and a rerun of most of those cases was no better. The calculated gap is 5.30 eV, against a measured 5.47 (as quoted by Baumann and Nemanich, Journal of Applied Physics 83, 2072, 1998). So these values are this method's, and aren't known to be a real contact's.", "properties": {}}, "notes": ["every interface is clean and at 0 K; the search lets the outer 3 to 4 Å of each crystal mix, which for a reactive metal can take up most or all of the contact, as that may be only 11 Å thick", "the search is short and can miss the lowest arrangement, and the barriers have no image lowering or band bending", "the k-mesh is shifted to leave out the zone's centre, so states at a band's very edge aren't sampled; a negative barrier means that the Fermi level lies in the band, and its size is rough", "VASP supplied the band edges' small steps from the k-mesh to the true extrema, and the spin–orbit shift"], "caution": "Some of these results are doubtful; see the notes after them.", "electron_barrier_eV": 4.0, "hole_barrier_eV": 1.29, "hse06_band_gap_eV": 5.3, "interface_energy_J_per_m2": 4.08, "interface_energy_with_no_reservoir_J_per_m2": 4.08, "values_are": "means over the cells", "cells_without_a_result": 0, "barrier_standard_error_eV": 0.08, "barrier_standard_error_is": "from the 0.14 eV by which such a contact's cells usually scatter", "chemical_potentials_against_the_elements_eV": {"C": 0.0, "In": 0.0}, "cells": [{"contact_face": "(110)", "contact_strains_percent": [-0.5, -5.7], "area_angstrom2": 53.8, "formula": "C144In28", "electron_barrier_eV": 4.01, "hole_barrier_eV": 1.28, "interface_energy_J_per_m2": 3.96, "k_mesh": [4, 4, 1], "largest_force_eV_per_angstrom": 0.059, "relaxation_settled": true, "thickest_mixed_layer_angstrom": 0.0, "contact_atoms": 28, "contact_atoms_over_3.6_angstrom_from_the_semiconductors": 20, "structure_from_the_learned_potential": {"lattice_angstrom": [[0.0, 7.121, 0.0], [-7.553, 0.0, 0.0], [-1.553, -0.195, 29.302]], "species": ["In", "In", "In", "In", "In", "In", "In", "In", "In", "C", "C", "C", "C", "C", "C", "C", "C", "C", "C", "C", "C", "C", "C", "C", "C", "C", "C", "C", "C", "C", "C", "C", "C", "C", "C", "C", "C", "C", "C", "C", "C", "C", "C", "C", "C", "C", "C", "C", "C", "C", "C", "C", "C", "C", "C", "C", "C", "C", "C", "C", "C", "C", "C", "C", "C", "C", "C", "C", "C", "C", "C", "C", "C", "C", "C", "C", "C", "C", "C", "C", "C", "C", "C", "C", "C", "C", "C", "C", "C", "C", "C", "C", "C", "C", "C", "C", "C", "C", "C", "C", "C", "C", "C", "C", "C", "C", "C", "C", "C", "C", "C", "C", "C", "C", "C", "C", "C", "C", "C", "C", "C", "C", "C", "C", "C", "C", "C", "C", "C", "C", "C", "C", "C", "C", "C", "C", "C", "C", "C", "C", "C", "C", "C", "C", "C", "C", "C", "C", "C", "C", "C", "C", "C", "In", "In", "In", "In", "In", "In", "In", "In", "In", "In", "In", "In", "In", "In", "In", "In", "In", "In", "In"], "cartesian_positions_angstrom": [[-0.403, 1.519, -11.073], [-1.982, 4.328, -11.021], [-5.128, 2.817, -11.041], [-6.555, 5.661, -11.078], [-3.633, 7.118, -10.947], [-5.8, 0.387, -8.654], [-1.72, 0.372, -8.634], [-3.773, 3.848, -8.603], [-0.002, 4.145, -8.604], [-3.788, 5.388, -6.936], [-7.546, 2.616, -6.919], [-6.28, 1.816, -6.918], [-2.511, 6.175, -6.912], [-5.056, 6.179, -6.916], [-1.263, 1.817, -6.912], [-2.534, 2.608, -6.885], [-5.019, 2.609, -6.877], [-1.248, 5.386, -6.879], [-6.318, 5.392, -6.882], [-0.01, 6.182, -6.84], [-3.777, 1.87, -6.764], [-1.268, 0.88, -5.676], [-3.78, 4.45, -5.683], [-2.516, -0.006, -5.672], [-5.037, 3.584, -5.674], [-2.523, 3.584, -5.674], [-7.56, 3.552, -5.672], [-6.289, 0.887, -5.676], [-5.044, 7.12, -5.676], [-3.776, 0.839, -5.679], [-7.551, 0.041, -5.677], [-6.305, 4.421, -5.68], [-1.258, 4.421, -5.681], [-1.26, 1.776, -4.405], [-3.785, 5.339, -4.411], [-2.515, 6.218, -4.405], [-5.047, 6.226, -4.401], [-7.553, 2.669, -4.401], [-2.518, 2.671, -4.402], [-5.034, 2.67, -4.404], [-1.254, 5.332, -4.408], [-6.292, 1.782, -4.41], [-7.554, 6.232, -4.407], [-6.303, 5.333, -4.406], [-3.775, 1.782, -4.4], [0.0, 0.0, -3.147], [-1.259, 4.451, -3.147], [0.0, 3.561, -3.147], [-1.259, 0.89, -3.147], [-5.036, 0.0, -3.147], [-6.294, 4.451, -3.147], [-5.036, 3.561, -3.147], [-6.294, 0.89, -3.147], [-2.518, 0.0, -3.147], [-3.777, 4.451, -3.147], [-2.518, 3.561, -3.147], [-3.777, 0.89, -3.147], [-6.294, 1.78, -1.888], [0.0, 6.231, -1.888], [-6.294, 5.341, -1.888], [0.0, 2.67, -1.888], [-3.777, 1.78, -1.888], [-5.036, 6.231, -1.888], [-3.777, 5.341, -1.888], [-5.036, 2.67, -1.888], [-1.259, 1.78, -1.888], [-2.518, 6.231, -1.888], [-1.259, 5.341, -1.888], [-2.518, 2.67, -1.888], [-5.036, 3.561, -0.629], [-6.294, 0.89, -0.629], [-5.036, 0.0, -0.629], [-6.294, 4.451, -0.629], [-2.518, 3.561, -0.629], [-3.777, 0.89, -0.629], [-2.518, 0.0, -0.629], [-3.777, 4.451, -0.629], [0.0, 3.561, -0.629], [-1.259, 0.89, -0.629], [0.0, 0.0, -0.629], [-1.259, 4.451, -0.629], [-3.777, 5.341, 0.629], [-5.036, 2.67, 0.629], [-3.777, 1.78, 0.629], [-5.036, 6.231, 0.629], [-1.259, 5.341, 0.629], [-2.518, 2.67, 0.629], [-1.259, 1.78, 0.629], [-2.518, 6.231, 0.629], [-6.294, 5.341, 0.629], [-7.553, 2.67, 0.629], [-6.294, 1.78, 0.629], [-7.553, 6.231, 0.629], [-2.518, 0.0, 1.888], [-3.777, 4.451, 1.888], [-2.518, 3.561, 1.888], [-3.777, 0.89, 1.888], [0.0, 0.0, 1.888], [-1.259, 4.451, 1.888], [0.0, 3.561, 1.888], [-1.259, 0.89, 1.888], [-5.036, 0.0, 1.888], [-6.294, 4.451, 1.888], [-5.036, 3.561, 1.888], [-6.294, 0.89, 1.888], [-1.259, 1.78, 3.147], [-2.518, 6.231, 3.147], [-1.259, 5.341, 3.147], [-2.518, 2.67, 3.147], [-6.294, 1.78, 3.147], [-7.553, 6.231, 3.147], [-6.294, 5.341, 3.147], [-7.553, 2.67, 3.147], [-3.777, 1.78, 3.147], [-5.036, 6.231, 3.147], [-3.777, 5.341, 3.147], [-5.036, 2.67, 3.147], [-6.29, 4.45, 4.397], [-3.772, 0.89, 4.405], [-6.3, 0.883, 4.404], [-2.518, -0.002, 4.404], [-1.256, 4.447, 4.406], [-3.784, 4.449, 4.4], [-1.267, 0.893, 4.405], [-5.037, 3.554, 4.406], [-5.033, 7.127, 4.409], [-7.548, 3.561, 4.403], [-2.52, 3.563, 4.407], [-0.011, 0.002, 4.408], [-2.517, 6.191, 5.674], [-3.781, 5.343, 5.669], [-1.258, 5.34, 5.671], [-0.008, 6.224, 5.677], [-3.772, 1.8, 5.68], [-2.519, 2.673, 5.672], [-5.031, 6.228, 5.671], [-5.038, 2.64, 5.677], [-1.265, 1.805, 5.675], [-6.296, 1.773, 5.674], [-6.294, 5.383, 5.676], [-7.551, 2.645, 5.672], [-6.294, 4.368, 6.777], [-2.516, 0.05, 6.822], [-3.756, 0.834, 6.886], [-5.057, 3.613, 6.883], [-1.278, 0.84, 6.886], [-7.536, 3.615, 6.888], [-0.012, 0.053, 6.908], [-1.25, 4.405, 6.91], [-3.791, 4.403, 6.908], [-2.519, 3.614, 6.91], [-6.297, 0.835, 6.917], [-5.024, 0.048, 6.918], [-2.514, 2.073, 8.584], [-6.322, 2.381, 8.6], [-4.403, 5.793, 8.633], [-0.804, 5.84, 8.639], [-7.253, 0.48, 10.965], [-1.177, 3.332, 10.985], [-5.896, 4.68, 10.987], [-4.313, 1.864, 11.004], [-2.708, 6.166, 11.079], [-6.501, 2.626, 13.514], [-0.47, 5.499, 13.453], [-3.569, 4.032, 13.302], [-2.002, 1.216, 13.333], [-5.013, 6.887, 13.399], [-5.798, 4.788, 15.936], [-7.357, 0.514, 15.802], [-2.834, 6.278, 15.915], [-1.383, 3.417, 15.71], [-4.338, 1.938, 16.012]]}, "structure_relaxed_in_r2scan": {"lattice_angstrom": [[0.0, 7.121, 0.0], [-7.553, 0.0, 0.0], [-1.485, -0.531, 29.839]], "species": ["In", "In", "In", "In", "In", "In", "In", "In", "In", "C", "C", "C", "C", "C", "C", "C", "C", "C", "C", "C", "C", "C", "C", "C", "C", "C", "C", "C", "C", "C", "C", "C", "C", "C", "C", "C", "C", "C", "C", "C", "C", "C", "C", "C", "C", "C", "C", "C", "C", "C", "C", "C", "C", "C", "C", "C", "C", "C", "C", "C", "C", "C", "C", "C", "C", "C", "C", "C", "C", "C", "C", "C", "C", "C", "C", "C", "C", "C", "C", "C", "C", "C", "C", "C", "C", "C", "C", "C", "C", "C", "C", "C", "C", "C", "C", "C", "C", "C", "C", "C", "C", "C", "C", "C", "C", "C", "C", "C", "C", "C", "C", "C", "C", "C", "C", "C", "C", "C", "C", "C", "C", "C", "C", "C", "C", "C", "C", "C", "C", "C", "C", "C", "C", "C", "C", "C", "C", "C", "C", "C", "C", "C", "C", "C", "C", "C", "C", "C", "C", "C", "C", "C", "C", "In", "In", "In", "In", "In", "In", "In", "In", "In", "In", "In", "In", "In", "In", "In", "In", "In", "In", "In"], "cartesian_positions_angstrom": [[-0.437, 1.477, -11.006], [-2.02, 4.324, -10.998], [-5.126, 2.867, -11.05], [-6.59, 5.689, -11.082], [-3.626, 7.14, -11.056], [-5.688, 0.432, -8.645], [-1.937, 0.46, -8.597], [-3.788, 3.824, -8.549], [-0.009, 4.186, -8.568], [-3.778, 5.396, -6.909], [-7.553, 2.611, -6.915], [-6.282, 1.829, -6.897], [-2.508, 6.181, -6.892], [-5.047, 6.181, -6.892], [-1.27, 1.829, -6.888], [-2.536, 2.614, -6.864], [-5.015, 2.615, -6.868], [-1.242, 5.398, -6.863], [-6.313, 5.398, -6.866], [-0.002, 6.158, -6.793], [-3.774, 1.852, -6.792], [-1.261, 0.89, -5.67], [-3.778, 4.456, -5.674], [-2.514, -0.0, -5.67], [-5.035, 3.583, -5.674], [-2.52, 3.587, -5.674], [-7.552, 3.552, -5.677], [-6.292, 0.89, -5.676], [-5.039, 7.121, -5.674], [-3.778, 0.845, -5.677], [-7.553, 0.044, -5.679], [-6.298, 4.425, -5.675], [-1.256, 4.424, -5.676], [-1.262, 1.783, -4.406], [-3.777, 5.346, -4.406], [-2.516, 6.228, -4.405], [-5.038, 6.228, -4.406], [-7.553, 2.664, -4.406], [-2.52, 2.671, -4.408], [-5.033, 2.67, -4.406], [-1.257, 5.34, -4.408], [-6.291, 1.784, -4.407], [-7.554, 6.228, -4.406], [-6.297, 5.341, -4.408], [-3.776, 1.783, -4.404], [0.0, 0.0, -3.147], [-1.259, 4.451, -3.147], [0.0, 3.561, -3.147], [-1.259, 0.89, -3.147], [-5.036, 0.0, -3.147], [-6.294, 4.451, -3.147], [-5.036, 3.561, -3.147], [-6.294, 0.89, -3.147], [-2.518, 0.0, -3.147], [-3.777, 4.451, -3.147], [-2.518, 3.561, -3.147], [-3.777, 0.89, -3.147], [-6.294, 1.78, -1.888], [0.0, 6.231, -1.888], [-6.294, 5.341, -1.888], [0.0, 2.67, -1.888], [-3.777, 1.78, -1.888], [-5.036, 6.231, -1.888], [-3.777, 5.341, -1.888], [-5.036, 2.67, -1.888], [-1.259, 1.78, -1.888], [-2.518, 6.231, -1.888], [-1.259, 5.341, -1.888], [-2.518, 2.67, -1.888], [-5.036, 3.561, -0.629], [-6.294, 0.89, -0.629], [-5.036, 0.0, -0.629], [-6.294, 4.451, -0.629], [-2.518, 3.561, -0.629], [-3.777, 0.89, -0.629], [-2.518, 0.0, -0.629], [-3.777, 4.451, -0.629], [0.0, 3.561, -0.629], [-1.259, 0.89, -0.629], [0.0, 0.0, -0.629], [-1.259, 4.451, -0.629], [-3.777, 5.341, 0.629], [-5.036, 2.67, 0.629], [-3.777, 1.78, 0.629], [-5.036, 6.231, 0.629], [-1.259, 5.341, 0.629], [-2.518, 2.67, 0.629], [-1.259, 1.78, 0.629], [-2.518, 6.231, 0.629], [-6.294, 5.341, 0.629], [-7.553, 2.67, 0.629], [-6.294, 1.78, 0.629], [-7.553, 6.231, 0.629], [-2.518, 0.0, 1.888], [-3.777, 4.451, 1.888], [-2.518, 3.561, 1.888], [-3.777, 0.89, 1.888], [0.0, 0.0, 1.888], [-1.259, 4.451, 1.888], [0.0, 3.561, 1.888], [-1.259, 0.89, 1.888], [-5.036, 0.0, 1.888], [-6.294, 4.451, 1.888], [-5.036, 3.561, 1.888], [-6.294, 0.89, 1.888], [-1.259, 1.78, 3.147], [-2.518, 6.231, 3.147], [-1.259, 5.341, 3.147], [-2.518, 2.67, 3.147], [-6.294, 1.78, 3.147], [-7.553, 6.231, 3.147], [-6.294, 5.341, 3.147], [-7.553, 2.67, 3.147], [-3.777, 1.78, 3.147], [-5.036, 6.231, 3.147], [-3.777, 5.341, 3.147], [-5.036, 2.67, 3.147], [-6.294, 4.447, 4.403], [-3.774, 0.89, 4.407], [-6.295, 0.884, 4.406], [-2.517, 0.003, 4.405], [-1.257, 4.447, 4.406], [-3.78, 4.448, 4.406], [-1.261, 0.89, 4.408], [-5.037, 3.56, 4.409], [-5.033, 7.125, 4.407], [-7.551, 3.56, 4.407], [-2.518, 3.565, 4.406], [-0.003, 0.003, 4.406], [-2.518, 6.188, 5.677], [-3.779, 5.344, 5.672], [-1.256, 5.341, 5.672], [-0.003, 6.23, 5.673], [-3.774, 1.802, 5.673], [-2.519, 2.676, 5.674], [-5.033, 6.234, 5.674], [-5.038, 2.642, 5.675], [-1.261, 1.806, 5.674], [-6.294, 1.773, 5.677], [-6.294, 5.386, 5.678], [-7.552, 2.646, 5.674], [-6.292, 4.375, 6.784], [-2.516, 0.068, 6.796], [-3.756, 0.838, 6.87], [-5.054, 3.62, 6.864], [-1.279, 0.834, 6.868], [-7.534, 3.616, 6.867], [-0.011, 0.052, 6.893], [-1.25, 4.401, 6.895], [-3.787, 4.4, 6.889], [-2.519, 3.62, 6.902], [-6.297, 0.833, 6.909], [-5.026, 0.052, 6.904], [-2.546, 2.051, 8.548], [-6.336, 2.416, 8.584], [-4.442, 5.778, 8.616], [-0.73, 5.819, 8.62], [-7.222, 0.35, 10.994], [-1.133, 3.168, 10.99], [-5.824, 4.546, 11.018], [-4.267, 1.705, 11.018], [-2.656, 6.009, 11.08], [-6.51, 2.473, 13.727], [-0.467, 5.33, 13.676], [-3.552, 3.882, 13.511], [-2.018, 1.042, 13.553], [-5.018, 6.765, 13.615], [-5.792, 4.635, 16.234], [-7.38, 0.356, 16.141], [-2.835, 6.052, 16.204], [-1.383, 3.205, 16.09], [-4.315, 1.762, 16.335]]}}, {"contact_face": "(001)", "contact_strains_percent": [4.2, -1.8], "area_angstrom2": 53.8, "formula": "C144In28", "electron_barrier_eV": 4.01, "hole_barrier_eV": 1.28, "interface_energy_J_per_m2": 3.97, "k_mesh": [4, 4, 1], "largest_force_eV_per_angstrom": 0.289, "relaxation_settled": true, "thickest_mixed_layer_angstrom": 0.0, "contact_atoms": 28, "contact_atoms_over_3.6_angstrom_from_the_semiconductors": 20, "structure_from_the_learned_potential": {"lattice_angstrom": [[0.0, 7.121, 0.0], [-7.553, 0.0, 0.0], [-1.135, -3.3, 29.257]], "species": ["In", "In", "In", "In", "In", "In", "In", "In", "In", "C", "C", "C", "C", "C", "C", "C", "C", "C", "C", "C", "C", "C", "C", "C", "C", "C", "C", "C", "C", "C", "C", "C", "C", "C", "C", "C", "C", "C", "C", "C", "C", "C", "C", "C", "C", "C", "C", "C", "C", "C", "C", "C", "C", "C", "C", "C", "C", "C", "C", "C", "C", "C", "C", "C", "C", "C", "C", "C", "C", "C", "C", "C", "C", "C", "C", "C", "C", "C", "C", "C", "C", "C", "C", "C", "C", "C", "C", "C", "C", "C", "C", "C", "C", "C", "C", "C", "C", "C", "C", "C", "C", "C", "C", "C", "C", "C", "C", "C", "C", "C", "C", "C", "C", "C", "C", "C", "C", "C", "C", "C", "C", "C", "C", "C", "C", "C", "C", "C", "C", "C", "C", "C", "C", "C", "C", "C", "C", "C", "C", "C", "C", "C", "C", "C", "C", "C", "C", "C", "C", "C", "C", "C", "C", "In", "In", "In", "In", "In", "In", "In", "In", "In", "In", "In", "In", "In", "In", "In", "In", "In", "In", "In"], "cartesian_positions_angstrom": [[-1.592, 1.358, -11.021], [-4.834, 6.88, -10.988], [-3.193, 4.115, -11.001], [-6.232, 2.653, -10.984], [-0.174, 5.524, -10.971], [-7.056, 0.493, -8.653], [-3.126, 0.458, -8.638], [-1.255, 3.86, -8.594], [-5.061, 4.163, -8.592], [-3.773, 1.83, -6.916], [-1.262, 5.398, -6.909], [-5.045, 2.621, -6.921], [-2.532, 6.192, -6.917], [-6.314, 1.835, -6.915], [-7.548, 6.188, -6.91], [-6.279, 5.401, -6.889], [-0.031, 2.62, -6.886], [-2.506, 2.619, -6.891], [-3.8, 5.401, -6.884], [-1.269, 1.839, -6.818], [-5.038, 6.154, -6.78], [-0.003, 3.587, -5.678], [-6.294, 4.43, -5.673], [-2.518, 3.581, -5.676], [-5.044, 3.554, -5.674], [-1.266, 0.854, -5.677], [-3.786, 4.424, -5.68], [-5.044, 0.046, -5.678], [-1.262, 4.453, -5.675], [-6.308, 0.889, -5.681], [-7.556, 0.001, -5.672], [-2.53, 0.003, -5.671], [-3.779, 0.889, -5.674], [0.001, 6.224, -4.406], [-0.003, 2.675, -4.409], [-2.527, 6.23, -4.407], [-2.512, 2.668, -4.405], [-5.039, 2.664, -4.405], [-3.782, 5.337, -4.407], [-1.266, 5.344, -4.406], [-1.255, 1.778, -4.402], [-3.772, 1.784, -4.409], [-6.292, 5.339, -4.407], [-6.303, 1.781, -4.413], [-5.038, 6.232, -4.404], [0.0, 0.0, -3.147], [-1.259, 4.451, -3.147], [0.0, 3.561, -3.147], [-1.259, 0.89, -3.147], [-5.036, 0.0, -3.147], [-6.294, 4.451, -3.147], [-5.036, 3.561, -3.147], [-6.294, 0.89, -3.147], [-2.518, 0.0, -3.147], [-3.777, 4.451, -3.147], [-2.518, 3.561, -3.147], [-3.777, 0.89, -3.147], [-6.294, 1.78, -1.888], [0.0, 6.231, -1.888], [-6.294, 5.341, -1.888], [0.0, 2.67, -1.888], [-3.777, 1.78, -1.888], [-5.036, 6.231, -1.888], [-3.777, 5.341, -1.888], [-5.036, 2.67, -1.888], [-1.259, 1.78, -1.888], [-2.518, 6.231, -1.888], [-1.259, 5.341, -1.888], [-2.518, 2.67, -1.888], [-5.036, 3.561, -0.629], [-6.294, 0.89, -0.629], [-5.036, 0.0, -0.629], [-6.294, 4.451, -0.629], [-2.518, 3.561, -0.629], [-3.777, 0.89, -0.629], [-2.518, 0.0, -0.629], [-3.777, 4.451, -0.629], [0.0, 3.561, -0.629], [-1.259, 0.89, -0.629], [0.0, 0.0, -0.629], [-1.259, 4.451, -0.629], [-3.777, 5.341, 0.629], [-5.036, 2.67, 0.629], [-3.777, 1.78, 0.629], [-5.036, 6.231, 0.629], [-1.259, 5.341, 0.629], [-2.518, 2.67, 0.629], [-1.259, 1.78, 0.629], [-2.518, 6.231, 0.629], [-6.294, 5.341, 0.629], [-7.553, 2.67, 0.629], [-6.294, 1.78, 0.629], [-7.553, 6.231, 0.629], [-2.518, 0.0, 1.888], [-3.777, 4.451, 1.888], [-2.518, 3.561, 1.888], [-3.777, 0.89, 1.888], [0.0, 0.0, 1.888], [-1.259, 4.451, 1.888], [0.0, 3.561, 1.888], [-1.259, 0.89, 1.888], [-5.036, 0.0, 1.888], [-6.294, 4.451, 1.888], [-5.036, 3.561, 1.888], [-6.294, 0.89, 1.888], [-1.259, 1.78, 3.147], [-2.518, 6.231, 3.147], [-1.259, 5.341, 3.147], [-2.518, 2.67, 3.147], [-6.294, 1.78, 3.147], [-7.553, 6.231, 3.147], [-6.294, 5.341, 3.147], [-7.553, 2.67, 3.147], [-3.777, 1.78, 3.147], [-5.036, 6.231, 3.147], [-3.777, 5.341, 3.147], [-5.036, 2.67, 3.147], [-2.52, 0.008, 4.406], [-1.25, 4.451, 4.402], [-2.505, 3.556, 4.411], [-5.032, -0.002, 4.406], [0.002, 3.554, 4.41], [-1.252, 0.886, 4.407], [-6.289, 0.888, 4.402], [-3.78, 0.895, 4.41], [-6.299, 4.453, 4.409], [-7.545, -0.002, 4.414], [-5.037, 3.566, 4.406], [-3.767, 4.443, 4.403], [-2.523, 6.234, 5.671], [-0.003, 6.222, 5.677], [-6.299, 5.344, 5.679], [0.001, 2.639, 5.68], [-2.511, 2.64, 5.677], [-3.784, 1.804, 5.682], [-5.03, 6.187, 5.673], [-3.766, 5.336, 5.673], [-5.042, 2.671, 5.669], [-1.255, 1.768, 5.682], [-1.267, 5.376, 5.685], [-6.291, 1.79, 5.676], [-1.262, 4.365, 6.79], [-5.036, 0.046, 6.825], [-0.024, 3.61, 6.886], [-6.275, 0.832, 6.884], [-2.5, 3.605, 6.887], [-3.793, 0.829, 6.886], [-6.316, 4.401, 6.909], [-2.522, 0.045, 6.911], [-3.768, 4.393, 6.909], [-7.54, 0.043, 6.92], [-5.046, 3.608, 6.914], [-1.256, 0.834, 6.927], [-5.043, 2.069, 8.591], [-1.288, 2.373, 8.613], [-6.904, 5.8, 8.636], [-3.275, 5.815, 8.633], [-0.594, 4.342, 11.0], [-2.009, 0.141, 10.985], [-6.696, 1.483, 11.019], [-3.489, 3.007, 10.99], [-5.092, 5.801, 11.07], [-5.84, 3.648, 13.328], [-4.327, 0.855, 13.314], [-2.841, 5.144, 13.457], [-1.365, 2.287, 13.501], [-7.354, 6.502, 13.437], [-0.53, 4.358, 15.819], [-6.569, 1.496, 15.819], [-5.088, 5.786, 15.927], [-3.606, 2.978, 15.98], [-2.062, 0.135, 15.832]]}, "structure_relaxed_in_r2scan": {"lattice_angstrom": [[0.0, 7.121, 0.0], [-7.553, 0.0, 0.0], [-1.14, -3.07, 29.84]], "species": ["In", "In", "In", "In", "In", "In", "In", "In", "In", "C", "C", "C", "C", "C", "C", "C", "C", "C", "C", "C", "C", "C", "C", "C", "C", "C", "C", "C", "C", "C", "C", "C", "C", "C", "C", "C", "C", "C", "C", "C", "C", "C", "C", "C", "C", "C", "C", "C", "C", "C", "C", "C", "C", "C", "C", "C", "C", "C", "C", "C", "C", "C", "C", "C", "C", "C", "C", "C", "C", "C", "C", "C", "C", "C", "C", "C", "C", "C", "C", "C", "C", "C", "C", "C", "C", "C", "C", "C", "C", "C", "C", "C", "C", "C", "C", "C", "C", "C", "C", "C", "C", "C", "C", "C", "C", "C", "C", "C", "C", "C", "C", "C", "C", "C", "C", "C", "C", "C", "C", "C", "C", "C", "C", "C", "C", "C", "C", "C", "C", "C", "C", "C", "C", "C", "C", "C", "C", "C", "C", "C", "C", "C", "C", "C", "C", "C", "C", "C", "C", "C", "C", "C", "C", "In", "In", "In", "In", "In", "In", "In", "In", "In", "In", "In", "In", "In", "In", "In", "In", "In", "In", "In"], "cartesian_positions_angstrom": [[-1.581, 1.251, -11.033], [-4.783, 6.823, -11.029], [-3.175, 4.028, -11.027], [-6.25, 2.632, -10.972], [-0.153, 5.475, -10.985], [-6.938, 0.449, -8.633], [-3.162, 0.439, -8.601], [-1.26, 3.813, -8.56], [-5.039, 4.19, -8.56], [-3.771, 1.829, -6.895], [-1.26, 5.398, -6.898], [-5.04, 2.607, -6.899], [-2.53, 6.176, -6.895], [-6.308, 1.831, -6.893], [-7.542, 6.172, -6.895], [-6.275, 5.389, -6.871], [-0.025, 2.607, -6.863], [-2.5, 2.606, -6.863], [-3.794, 5.388, -6.866], [-1.263, 1.843, -6.79], [-5.034, 6.147, -6.779], [-0.007, 3.581, -5.67], [-6.297, 4.423, -5.671], [-2.512, 3.58, -5.67], [-5.037, 3.556, -5.676], [-1.263, 0.843, -5.677], [-3.778, 4.42, -5.671], [-5.04, 0.039, -5.674], [-1.261, 4.456, -5.669], [-6.3, 0.889, -5.671], [-7.552, -0.003, -5.677], [-2.527, -0.001, -5.672], [-3.782, 0.89, -5.669], [-0.001, 6.231, -4.406], [-0.005, 2.665, -4.403], [-2.524, 6.228, -4.405], [-2.513, 2.667, -4.403], [-5.037, 2.664, -4.407], [-3.78, 5.34, -4.408], [-1.261, 5.35, -4.403], [-1.26, 1.779, -4.404], [-3.773, 1.786, -4.405], [-6.298, 5.343, -4.408], [-6.298, 1.784, -4.405], [-5.038, 6.226, -4.4], [0.0, 0.0, -3.147], [-1.259, 4.451, -3.147], [0.0, 3.561, -3.147], [-1.259, 0.89, -3.147], [-5.036, 0.0, -3.147], [-6.294, 4.451, -3.147], [-5.036, 3.561, -3.147], [-6.294, 0.89, -3.147], [-2.518, 0.0, -3.147], [-3.777, 4.451, -3.147], [-2.518, 3.561, -3.147], [-3.777, 0.89, -3.147], [-6.294, 1.78, -1.888], [0.0, 6.231, -1.888], [-6.294, 5.341, -1.888], [0.0, 2.67, -1.888], [-3.777, 1.78, -1.888], [-5.036, 6.231, -1.888], [-3.777, 5.341, -1.888], [-5.036, 2.67, -1.888], [-1.259, 1.78, -1.888], [-2.518, 6.231, -1.888], [-1.259, 5.341, -1.888], [-2.518, 2.67, -1.888], [-5.036, 3.561, -0.629], [-6.294, 0.89, -0.629], [-5.036, 0.0, -0.629], [-6.294, 4.451, -0.629], [-2.518, 3.561, -0.629], [-3.777, 0.89, -0.629], [-2.518, 0.0, -0.629], [-3.777, 4.451, -0.629], [0.0, 3.561, -0.629], [-1.259, 0.89, -0.629], [0.0, 0.0, -0.629], [-1.259, 4.451, -0.629], [-3.777, 5.341, 0.629], [-5.036, 2.67, 0.629], [-3.777, 1.78, 0.629], [-5.036, 6.231, 0.629], [-1.259, 5.341, 0.629], [-2.518, 2.67, 0.629], [-1.259, 1.78, 0.629], [-2.518, 6.231, 0.629], [-6.294, 5.341, 0.629], [-7.553, 2.67, 0.629], [-6.294, 1.78, 0.629], [-7.553, 6.231, 0.629], [-2.518, 0.0, 1.888], [-3.777, 4.451, 1.888], [-2.518, 3.561, 1.888], [-3.777, 0.89, 1.888], [0.0, 0.0, 1.888], [-1.259, 4.451, 1.888], [0.0, 3.561, 1.888], [-1.259, 0.89, 1.888], [-5.036, 0.0, 1.888], [-6.294, 4.451, 1.888], [-5.036, 3.561, 1.888], [-6.294, 0.89, 1.888], [-1.259, 1.78, 3.147], [-2.518, 6.231, 3.147], [-1.259, 5.341, 3.147], [-2.518, 2.67, 3.147], [-6.294, 1.78, 3.147], [-7.553, 6.231, 3.147], [-6.294, 5.341, 3.147], [-7.553, 2.67, 3.147], [-3.777, 1.78, 3.147], [-5.036, 6.231, 3.147], [-3.777, 5.341, 3.147], [-5.036, 2.67, 3.147], [-2.516, 0.003, 4.405], [-1.253, 4.447, 4.403], [-2.512, 3.563, 4.407], [-5.038, 0.001, 4.402], [-0.0, 3.556, 4.41], [-1.257, 0.884, 4.408], [-6.293, 0.888, 4.405], [-3.778, 0.882, 4.402], [-6.3, 4.447, 4.404], [-7.55, 0.002, 4.406], [-5.036, 3.569, 4.402], [-3.772, 4.446, 4.403], [-2.52, 6.235, 5.674], [0.005, 6.234, 5.676], [-6.293, 5.344, 5.669], [0.003, 2.642, 5.68], [-2.516, 2.648, 5.675], [-3.777, 1.803, 5.665], [-5.035, 6.193, 5.678], [-3.773, 5.342, 5.665], [-5.03, 2.678, 5.667], [-1.257, 1.778, 5.675], [-1.258, 5.387, 5.674], [-6.284, 1.803, 5.669], [-1.26, 4.374, 6.784], [-5.032, 0.07, 6.8], [-0.019, 3.621, 6.866], [-6.274, 0.833, 6.864], [-2.501, 3.618, 6.866], [-3.796, 0.837, 6.863], [-6.311, 4.406, 6.89], [-2.524, 0.062, 6.888], [-3.767, 4.402, 6.892], [-7.545, 0.051, 6.903], [-5.042, 3.625, 6.895], [-1.255, 0.84, 6.91], [-5.073, 2.053, 8.54], [-1.282, 2.408, 8.582], [-6.98, 5.764, 8.625], [-3.26, 5.828, 8.601], [-0.599, 4.312, 11.065], [-1.987, 0.085, 11.001], [-6.668, 1.486, 11.025], [-3.505, 2.944, 10.979], [-5.083, 5.778, 11.071], [-5.828, 3.704, 13.548], [-4.332, 0.85, 13.545], [-2.873, 5.123, 13.682], [-1.358, 2.292, 13.725], [-7.356, 6.559, 13.653], [-0.518, 4.454, 16.143], [-6.554, 1.598, 16.162], [-5.108, 5.882, 16.29], [-3.593, 3.033, 16.304], [-2.08, 0.184, 16.181]]}}, {"contact_face": "(110)", "contact_strains_percent": [3.5, 0.7], "area_angstrom2": 35.9, "formula": "C96In18", "electron_barrier_eV": 3.98, "hole_barrier_eV": 1.32, "interface_energy_J_per_m2": 4.31, "k_mesh": [6, 4, 1], "largest_force_eV_per_angstrom": 0.212, "relaxation_settled": true, "thickest_mixed_layer_angstrom": 0.0, "contact_atoms": 18, "contact_atoms_over_3.6_angstrom_from_the_semiconductors": 12, "structure_from_the_learned_potential": {"lattice_angstrom": [[-5.035, 0.0, 0.0], [-2.518, -7.121, 0.0], [1.03, 0.694, 28.65]], "species": ["In", "In", "In", "In", "In", "In", "C", "C", "C", "C", "C", "C", "C", "C", "C", "C", "C", "C", "C", "C", "C", "C", "C", "C", "C", "C", "C", "C", "C", "C", "C", "C", "C", "C", "C", "C", "C", "C", "C", "C", "C", "C", "C", "C", "C", "C", "C", "C", "C", "C", "C", "C", "C", "C", "C", "C", "C", "C", "C", "C", "C", "C", "C", "C", "C", "C", "C", "C", "C", "C", "C", "C", "C", "C", "C", "C", "C", "C", "C", "C", "C", "C", "C", "C", "C", "C", "C", "C", "C", "C", "C", "C", "C", "C", "C", "C", "C", "C", "C", "C", "C", "C", "In", "In", "In", "In", "In", "In", "In", "In", "In", "In", "In", "In"], "cartesian_positions_angstrom": [[-3.718, -5.216, -11.188], [-6.14, -2.818, -10.783], [-3.577, -0.891, -10.934], [-6.31, -5.482, -9.24], [-3.771, -3.218, -8.599], [-3.787, -6.99, -8.598], [-6.293, -5.245, -6.934], [-2.536, -4.488, -6.891], [-3.774, -1.734, -6.896], [-3.777, -5.311, -6.882], [-5.017, -4.488, -6.889], [-5.053, -0.964, -6.887], [-2.498, -0.961, -6.884], [-1.258, -1.693, -6.724], [-6.294, -6.236, -5.715], [-2.523, -3.554, -5.671], [-5.037, -7.098, -5.682], [-2.516, -7.098, -5.683], [-5.026, -3.55, -5.673], [-1.258, -2.718, -5.668], [-3.775, -6.243, -5.669], [-3.774, -2.673, -5.664], [-6.293, -5.34, -4.419], [-2.521, -0.886, -4.406], [-2.52, -4.456, -4.404], [-3.778, -1.776, -4.404], [-5.031, -4.454, -4.407], [-5.034, -0.884, -4.409], [-3.776, -5.347, -4.403], [-1.259, -1.776, -4.396], [-5.036, -3.561, -3.147], [-6.294, -6.231, -3.147], [-2.518, -3.561, -3.147], [-3.777, -6.231, -3.147], [-2.518, 0.0, -3.147], [-3.777, -2.67, -3.147], [0.0, 0.0, -3.147], [-1.259, -2.67, -3.147], [-3.777, -1.78, -1.888], [-5.036, -4.451, -1.888], [-1.259, -1.78, -1.888], [-2.518, -4.451, -1.888], [-3.777, -5.341, -1.888], [-2.518, -0.89, -1.888], [-6.294, -5.341, -1.888], [-5.036, -0.89, -1.888], [-2.518, 0.0, -0.629], [-3.777, -2.67, -0.629], [0.0, 0.0, -0.629], [-1.259, -2.67, -0.629], [-2.518, -3.561, -0.629], [-3.777, -6.231, -0.629], [-5.036, -3.561, -0.629], [-6.294, -6.231, -0.629], [-3.777, -5.341, 0.629], [-2.518, -0.89, 0.629], [-6.294, -5.341, 0.629], [-5.036, -0.89, 0.629], [-1.259, -1.78, 0.629], [-2.518, -4.451, 0.629], [-3.777, -1.78, 0.629], [-5.036, -4.451, 0.629], [-2.518, -3.561, 1.888], [-3.777, -6.231, 1.888], [-5.036, -3.561, 1.888], [-6.294, -6.231, 1.888], [0.0, 0.0, 1.888], [-1.259, -2.67, 1.888], [-2.518, 0.0, 1.888], [-3.777, -2.67, 1.888], [-1.259, -1.78, 3.147], [-2.518, -4.451, 3.147], [-3.777, -1.78, 3.147], [-5.036, -4.451, 3.147], [-6.294, -5.341, 3.147], [-5.036, -0.89, 3.147], [-3.777, -5.341, 3.147], [-2.518, -0.89, 3.147], [-5.038, -3.553, 4.397], [-2.521, -3.553, 4.404], [-2.521, -7.128, 4.401], [-6.302, -6.237, 4.406], [-3.773, -6.233, 4.409], [-1.264, -2.664, 4.406], [-3.778, -2.664, 4.404], [-5.036, -7.117, 4.416], [-2.519, -4.446, 5.666], [-5.04, -4.496, 5.67], [-5.035, -0.903, 5.666], [-3.77, -5.328, 5.672], [-6.307, -5.333, 5.672], [-1.26, -1.76, 5.684], [-3.778, -1.763, 5.682], [-2.52, -0.9, 5.712], [-5.034, -3.476, 6.729], [-3.793, -2.743, 6.887], [-6.312, -6.271, 6.888], [-1.239, -2.74, 6.891], [-7.555, -7.091, 6.88], [-2.517, -3.515, 6.901], [-3.762, -6.264, 6.891], [-5.036, -7.029, 6.931], [-5.028, -1.636, 8.589], [-2.534, -5.0, 8.604], [-2.502, -0.081, 9.251], [-2.767, -2.606, 10.912], [-5.244, -4.519, 10.779], [-0.051, 0.113, 11.18], [-5.182, -2.272, 13.201], [-2.577, 0.218, 13.204], [-2.62, -4.638, 13.268], [-5.199, -4.583, 15.462], [-2.696, -2.177, 15.315], [-0.106, 0.108, 15.494]]}, "structure_relaxed_in_r2scan": {"lattice_angstrom": [[-5.035, 0.0, 0.0], [-2.518, -7.121, 0.0], [0.574, 0.292, 29.517]], "species": ["In", "In", "In", "In", "In", "In", "C", "C", "C", "C", "C", "C", "C", "C", "C", "C", "C", "C", "C", "C", "C", "C", "C", "C", "C", "C", "C", "C", "C", "C", "C", "C", "C", "C", "C", "C", "C", "C", "C", "C", "C", "C", "C", "C", "C", "C", "C", "C", "C", "C", "C", "C", "C", "C", "C", "C", "C", "C", "C", "C", "C", "C", "C", "C", "C", "C", "C", "C", "C", "C", "C", "C", "C", "C", "C", "C", "C", "C", "C", "C", "C", "C", "C", "C", "C", "C", "C", "C", "C", "C", "C", "C", "C", "C", "C", "C", "C", "C", "C", "C", "C", "C", "In", "In", "In", "In", "In", "In", "In", "In", "In", "In", "In", "In"], "cartesian_positions_angstrom": [[-3.89, -5.352, -11.222], [-7.045, -2.885, -10.863], [-4.664, -1.101, -10.856], [-6.235, -5.536, -9.267], [-3.831, -3.223, -8.556], [-3.763, -6.981, -8.538], [-6.298, -5.246, -6.945], [-2.534, -4.484, -6.894], [-3.776, -1.726, -6.858], [-3.773, -5.315, -6.882], [-5.018, -4.484, -6.9], [-5.051, -0.968, -6.855], [-2.501, -0.972, -6.868], [-1.26, -1.708, -6.726], [-6.294, -6.228, -5.718], [-2.522, -3.565, -5.671], [-5.038, -7.096, -5.679], [-2.518, -7.093, -5.676], [-5.027, -3.567, -5.671], [-1.259, -2.73, -5.671], [-3.777, -6.238, -5.666], [-3.771, -2.686, -5.66], [-6.295, -5.338, -4.42], [-2.52, -0.892, -4.409], [-2.518, -4.458, -4.407], [-3.777, -1.779, -4.403], [-5.033, -4.461, -4.404], [-5.033, -0.889, -4.405], [-3.775, -5.342, -4.4], [-1.259, -1.776, -4.403], [-5.036, -3.561, -3.147], [-6.294, -6.231, -3.147], [-2.518, -3.561, -3.147], [-3.777, -6.231, -3.147], [-2.518, 0.0, -3.147], [-3.777, -2.67, -3.147], [0.0, 0.0, -3.147], [-1.259, -2.67, -3.147], [-3.777, -1.78, -1.888], [-5.036, -4.451, -1.888], [-1.259, -1.78, -1.888], [-2.518, -4.451, -1.888], [-3.777, -5.341, -1.888], [-2.518, -0.89, -1.888], [-6.294, -5.341, -1.888], [-5.036, -0.89, -1.888], [-2.518, 0.0, -0.629], [-3.777, -2.67, -0.629], [0.0, 0.0, -0.629], [-1.259, -2.67, -0.629], [-2.518, -3.561, -0.629], [-3.777, -6.231, -0.629], [-5.036, -3.561, -0.629], [-6.294, -6.231, -0.629], [-3.777, -5.341, 0.629], [-2.518, -0.89, 0.629], [-6.294, -5.341, 0.629], [-5.036, -0.89, 0.629], [-1.259, -1.78, 0.629], [-2.518, -4.451, 0.629], [-3.777, -1.78, 0.629], [-5.036, -4.451, 0.629], [-2.518, -3.561, 1.888], [-3.777, -6.231, 1.888], [-5.036, -3.561, 1.888], [-6.294, -6.231, 1.888], [0.0, 0.0, 1.888], [-1.259, -2.67, 1.888], [-2.518, 0.0, 1.888], [-3.777, -2.67, 1.888], [-1.259, -1.78, 3.147], [-2.518, -4.451, 3.147], [-3.777, -1.78, 3.147], [-5.036, -4.451, 3.147], [-6.294, -5.341, 3.147], [-5.036, -0.89, 3.147], [-3.777, -5.341, 3.147], [-2.518, -0.89, 3.147], [-5.034, -3.555, 4.4], [-2.519, -3.556, 4.399], [-2.518, -7.121, 4.399], [-6.297, -6.238, 4.405], [-3.777, -6.238, 4.405], [-1.261, -2.669, 4.407], [-3.774, -2.665, 4.408], [-5.038, -7.12, 4.414], [-2.522, -4.456, 5.661], [-5.039, -4.509, 5.674], [-5.036, -0.894, 5.662], [-3.772, -5.344, 5.676], [-6.309, -5.34, 5.668], [-1.261, -1.753, 5.679], [-3.777, -1.748, 5.677], [-2.518, -0.886, 5.713], [-5.034, -3.482, 6.728], [-3.79, -2.746, 6.849], [-6.314, -6.264, 6.892], [-1.241, -2.746, 6.866], [-7.553, -7.098, 6.879], [-2.517, -3.5, 6.866], [-3.765, -6.271, 6.903], [-5.043, -7.031, 6.927], [-4.997, -1.623, 8.539], [-2.531, -4.995, 8.558], [-2.49, -0.097, 9.248], [-3.766, -3.209, 10.879], [-6.113, -4.982, 11.219], [-0.334, -0.332, 11.35], [-4.891, -2.129, 13.75], [-2.333, 0.482, 13.704], [-2.532, -4.248, 13.786], [-5.158, -4.319, 15.988], [-2.44, -1.835, 15.935], [0.173, 0.374, 15.782]]}}], "notes_on_the_results": {"notes": ["the learned potential has this contact's own cell up to 4% from r²SCAN's, so its choice of cells, and the strain energy that the interface energy rests on, are less sure"]}, "run_times": ["structure search with the learned potential PET-MAD, 3 runs (114 to 172 atoms): 552 to 842 s each on 16 vCPUs (Intel Xeon).", "r²SCAN relaxation in our DFT code, 3 runs (114 to 172 atoms): 194 to 732 s each on 16 vCPUs (AMD EPYC, Intel Xeon).", "r²SCAN single point in our DFT code (172 atoms): 463 s on 16 vCPUs (Intel Xeon).", "r²SCAN single point in our DFT code, 2 runs (114 to 172 atoms): 62 to 110 s each on 16 vCPUs (AMD EPYC, Intel Xeon)."]}